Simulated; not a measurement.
{"formula": "Gd2Ti2O7", "space_group": "Fd-3m", "property": "a calculation that gave no result", "of": {"calculation": "a slab", "settings": {"faces": 3, "most_electrons": 3000, "hybrid_electrons": 1650, "states": true, "thickness": 12, "hybrid": true}, "face": "(3 3 1)", "cut": "2 of 2"}, "method": {"name": "a slab, for the crystal as relaxed in r²SCAN", "program": "dft"}, "notes": ["The remaining notes are on the crystal's structure and ground state.", "In a wide-gap oxide of Ti, V, Nb, Ta, Mo or W, the gap in r²SCAN is typically 0 to 15% below the measured edge of absorption, by our tests.", "r²SCAN can choose the wrong magnetic order, or give one to a crystal that really has none."], "caution": "The crystal's structure or ground state is in some doubt; see the notes after the results.", "structure": {"origin_choice": 2, "cell": {"a": 10.178}, "sites": [["Gd", "16c", 0, 0, 0], ["Ti", "16d", 0.5, 0.5, 0.5], ["O", "8a", 0.125, 0.125, 0.125], ["O", "48f", 0.4225, 0.125, 0.125]], "relaxed_in": "r²SCAN", "starting_structure": "a calculated one from the Materials Project"}, "ground_state": {"method": "r²SCAN", "program": "dft", "energy_above_hull_meV_per_atom": 0, "magnetic_order": "antiferromagnetic"}, "notes_on_the_results": {"notes": ["The slab of (3 3 1) gave no values. A run needed more time or memory than it was given.", "The remaining notes are on the crystal's structure and ground state.", "Learned potentials relaxed some other structures of this formula and put them higher, and DFT didn't calculate them, so one may still be lower."]}, "run_times": {"this_calculation": ["The learned potential PET-OMat, first guess at the structure, which DFT may not use (22 atoms): 10 s on 4 vCPUs (AMD EPYC).", "The learned potential PET-OMat, screening and relaxations of candidate slabs, 5 runs: from 2.2 min (at most 96 atoms, 1 face) to 8.7 min (at most 200 atoms, 4 faces) on 16 vCPUs, summing to 20 min.", "r²SCAN single point, 11 runs (spin-polarised): from 1.8 min (66 atoms, 4 k-points, cell with vacuum) to 17 min (66 atoms, 9 k-points, cell with vacuum) on 16 vCPUs (AMD EPYC), summing to 86 min.", "r²SCAN single point, 3 runs (22 atoms, spin-polarised): from 28 s to 59 s (both of those: 45 k-points) on 4 vCPUs (AMD EPYC), summing to 2.0 min.", "r²SCAN single point, 4 runs (spin-polarised, cell with vacuum): from 47 min (176 atoms, 9 k-points) to 3.6 h (110 atoms, 48 k-points) on 32 vCPUs (AMD EPYC), summing to 6.7 h.", "r²SCAN relaxation in a fixed cell, 2 runs (6 k-points, spin-polarised, cell with vacuum): 11 min (66 atoms, 7 steps) and 1.8 h (110 atoms, 13 steps) on 16 vCPUs.", "r²SCAN single point with band energies (110 atoms, 6 k-points, bands at 17 k-points, spin-polarised, cell with vacuum): 28 min on 16 vCPUs (AMD EPYC).", "r²SCAN single point with band energies (22 atoms, 3×3×3 k-mesh, bands at 1 k-point, spin-polarised): 26 s on 4 vCPUs (AMD EPYC).", "HSE06 single point with band energies (22 atoms, 3×3×3 k-mesh, bands at 5 k-points, spin-polarised): 2.9 min on 16 vCPUs (Intel Xeon).", "HSE06 single point (66 atoms, 4 k-points, spin-polarised, cell with vacuum): 54 min on 32 vCPUs (Intel Xeon).", "r²SCAN single point, with its SCF unconverged (176 atoms, 9 k-points, spin-polarised, cell with vacuum): 71 min on 32 vCPUs (AMD EPYC).", "r²SCAN single point, out of memory (176 atoms, 9 k-points, spin-polarised, cell with vacuum): 2 s on 32 vCPUs (AMD EPYC).", "r²SCAN single point, out of memory, 2 runs (176 atoms, 32 k-points, spin-polarised, cell with vacuum): 16 to 26 s each on 16 vCPUs (AMD EPYC).", "Together these used 349 vCPU-hours."]}}